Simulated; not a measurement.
{"formula": "NaZnPO4", "space_group": "P2_1/c", "property": "point defect", "of": {"defect": "interstitial H"}, "method": {"name": "HSE06 supercell at one k-point, with the atoms held where r²SCAN left them after a search in PBEsol, and corrected for its size", "program": "VASP 6.6.1, with our DFT code for the band gap and the permittivities, and pydefect 0.10.1 for the correction", "known_error": "Hydrogen's levels were 0.09 eV from measured ones on average in eight semiconductors, though in wide gaps it came out deep where a shallow state is also seen."}, "notes": ["Charges from +1 to −1 were calculated, in a supercell of 112 atoms whose images lie 12.4 Å apart. There, at one mean-value k-point, away from Γ, VASP relaxed eleven defect structures with PBEsol, and then, with r²SCAN, the best at each charge that the defect held. A relaxation stops, often at its first step in the second functional, once it is predicted to gain under 4 meV more in the first or 8 meV in the second, and that gain is counted. One that runs out of steps may have up to 50 meV left. The size correction (after Kumagai and Oba) uses a static permittivity of 4.7 to 5.8 by axis.", "Only its likeliest places were calculated, so a lower one may have been missed. Only the nearest neighbours are listed, so longer bonds may be left out.", "The remaining notes are on the crystal's structure and ground state.", "The gap in r²SCAN is typically 20 to 30% too narrow, by our tests."], "caution": "Some of these results are doubtful; see the notes after them.", "values": {"host_band_gap_eV": 5.87, "stable_charges": [1, -1], "transition_levels": [{"charges": "+1/-1", "above_valence_band_eV": 4.22, "below_conduction_band_eV": 1.65}]}, "structure": {"cell": {"a": 5.201, "b": 9.957, "c": 8.991, "beta": 124.95}, "sites": [["Na", "4e", 0.2007, 0.1164, 0.4841], ["Zn", "4e", 0.3019, 0.6699, 0.5068], ["P", "4e", 0.4202, 0.0983, 0.2195], ["O", "4e", 0.1126, 0.1265, 0.202], ["O", "4e", 0.3055, 0.6441, 0.087], ["O", "4e", 0.4164, 0.1745, 0.0701], ["O", "4e", 0.4724, 0.553, 0.714]], "relaxed_in": "r²SCAN", "starting_structure": "a calculated one from the Materials Project"}, "ground_state": {"method": "r²SCAN", "program": "our DFT code", "energy_above_hull_meV_per_atom": 0, "magnetic_order": "none"}, "notes_on_the_results": {"notes": ["VASP then ran HSE06 on three of the defect's structures and on the perfect cell, with the atoms held. Those are the states that were stable in r²SCAN or might become so, and the hybrid hasn't tested any other charge. The valence-band top is the perfect cell's highest level, moved by r²SCAN's step from its k-point to the true top, and the gap of 5.9 eV is HSE06's by our DFT code.", "As the Fermi level rises through the gap, the defect's charge goes from +1 to −1. (+1/−1) lies 4.22 eV above the valence-band top and 1.65 eV below the conduction-band bottom. It takes more than one electron at once (negative U), and there the charge 0 lies 0.67 eV higher.", "Counting from the valence-band top, the study from r²SCAN's energies, in the same gap, has (+1/−1) at 4.08 eV.", "At a charge of +1, it has 1 O at 0.99 Å. At a charge of −1, it has 1 Zn at 1.62 Å.", "HSE06 often makes so wide a gap too narrow, by a few tenths of an eV or, in the widest, by over 2 eV, so levels may lie further from one edge or both than is given, and one just inside the true gap may be missed.", "Another form of this crystal is 1 meV per atom lower, so this one may be unstable to a distortion that this supercell can't hold."]}, "run_times": {"this_property": ["Our DFT code, r²SCAN single point (28 atoms, 24 k-points): 13 s on 4 vCPUs (AMD EPYC).", "Our DFT code, HSE06 single point with band energies (28 atoms, 12 k-points, bands at 2 k-points): 97 s on 16 vCPUs (AMD EPYC).", "Our DFT code, r²SCAN single point with band energies (28 atoms, 72 k-points, bands at 4 k-points): 10 s on 16 vCPUs (AMD EPYC).", "Our DFT code, r²SCAN DFPT Γ-point phonons, permittivity and Born charges with their ground state (28 atoms, 24 k-points, further k-points of its own for the field's response): 45 s on 16 vCPUs (AMD EPYC).", "pydefect, finite-size charge corrections, 13 runs: 2 to 3 s each on 4 vCPUs (AMD EPYC), summing to 33 s.", "Its runs, timed or not, include those on the perfect crystal, and the semilocal search for the defect's structures."]}}